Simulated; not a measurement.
{"formula": "La2YGaO", "space_group": "P4/mmm", "property": "relaxed structure and formation energy", "method": {"name": "r²SCAN", "program": "dft", "known_error": "On compounds other than oxides and halides in our tests, it missed measured formation enthalpies by 0.06 eV per atom and volumes by 1.6% on average. Its competing phases and elements may have used any of our builds. Put on one zero, their energies agreed within 0.13 meV per atom in nine of ten, but about one magnetic run in fifty ended in another state."}, "notes": ["A learned potential took the relaxation's first steps, and DFT finished it. No distortion of lower symmetry was looked for, except any that an order of spins or orbitals brings, so the crystal may be unstable against one.", "The hull is built from a list of measured and predicted phases of these elements, in the same method. Most of those were relaxed by a learned potential and then loosely by DFT, which in a few left the potential's cell as it was.", "In our tests the cohesive energies of 22 transition metals missed by 0.4 eV per atom on average, and a compound carries its elements' errors in proportion.", "The states at the Fermi level are averaged over about 0.1 eV.", "Our list of phases has no other structure of this formula, so none was compared."], "structure": {"cell": {"a": 5.031, "c": 4.693}, "sites": [["La", "2e", 0, 0.5, 0.5], ["Y", "1a", 0, 0, 0], ["Ga", "1c", 0.5, 0.5, 0], ["O", "1b", 0, 0, 0.5]], "relaxed_in": "r²SCAN", "before_relaxation": {"source": "a calculated one from the Alexandria database", "space_group": "P4/mmm", "cell": {"a": 5.032, "c": 4.732}, "sites": [["La", "2e", 0, 0.5, 0.5], ["Y", "1a", 0, 0, 0], ["Ga", "1c", 0.5, 0.5, 0], ["O", "1b", 0, 0, 0.5]]}}, "values": {"formation_energy_eV_per_atom": -1.498, "energy_above_hull_meV_per_atom": 100, "cohesive_energy_eV_per_atom": 5.03, "band_gap_eV": 0.0, "states_at_fermi_level_per_eV_per_atom": 0.63, "unenhanced_sommerfeld_coefficient_mJ_per_K2_per_mol_of_atoms": 1.5, "density_g_per_cm3": 6.33, "volume_Å3_per_atom": 23.76, "magnetic_order": "none", "dimensions_of_bonding": 3, "is_polar": false, "nearest_neighbours_Å": {"Y–O": 2.35, "La–O": 2.52, "La–Ga": 3.44}, "neighbours": {"La": "2 O at 2.52 Å (180° apart), 4 Y at 3.44 Å, 4 Ga at 3.44 Å and 4 La at 3.56 Å", "Y": "2 O at 2.35 Å (180° apart), 8 La at 3.44 Å and 4 Ga at 3.56 Å", "Ga": "8 La at 3.44 Å and 4 Y at 3.56 Å [cuboctahedron]", "O": "2 Y at 2.35 Å and 4 La at 2.52 Å [OY₂La₄ octahedron]"}, "lowest_mixture_of_other_formulas": [{"formula": "La3Ga", "space_group": "P2_1/c", "share_of_atoms": 0.422, "formation_energy_eV_per_atom": -0.38, "structure_is_from": "our own calculations"}, {"formula": "Y2O3", "space_group": "Ia-3", "share_of_atoms": 0.333, "formation_energy_eV_per_atom": -3.871, "structure_is_from": "the Materials Project"}, {"formula": "La5Ga3", "space_group": "P4/ncc", "share_of_atoms": 0.133, "formation_energy_eV_per_atom": -0.557, "structure_is_from": "the Materials Project"}, {"formula": "Y3Ga2", "space_group": "I4/mcm", "share_of_atoms": 0.111, "formation_energy_eV_per_atom": -0.653, "structure_is_from": "the Materials Project"}], "energy_above_that_mixture_meV_per_atom": 100}, "notes_on_the_results": {"notes": ["The formation energy is relative to double hcp La, hcp Y (ferromagnetic in r²SCAN, unlike the real metal; the moments lower that metal by about 40 meV per Y atom), α-Ga and O₂ molecules.", "No lower state came from starting with parallel spins."]}, "run_times": {"relaxation_and_ground_state": ["The learned potential PET-MAD, first guess at the structure, which DFT may not use (5 atoms): 13 s on 4 vCPUs (AMD EPYC).", "r²SCAN single point, 5 runs (5 atoms): from 7 s (250 k-points, light settings) to 12 s (686 k-points) on 4 vCPUs (Intel Xeon), summing to 50 s.", "r²SCAN relaxation (5 atoms, 320 k-points, 5 steps): 15 s on 4 vCPUs (Intel Xeon).", "r²SCAN single point with band energies (5 atoms, 360 k-points, bands at 183 k-points): 20 s on 4 vCPUs (Intel Xeon).", "Together these used 6.5 vCPU-minutes."]}}